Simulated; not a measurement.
{"formula": "Re4Xe3O10F14", "space_group": "P-1", "property": "spin–orbit splittings at the band edges", "method": {"name": "r²SCAN with spin–orbit coupling", "program": "dft", "known_error": "In our tests on 11 semiconductors with no atom heavier than tellurium, r²SCAN's split-off energies were typically 5% under the measured ones (in Carrier and Wei, arXiv:cond-mat/0403409), while its gaps are usually too narrow, and its spin splittings have had only one test against measurement (Sakano et al., arXiv:1205.3005)."}, "notes": ["The bands, and so the gap, were made self-consistent with spin–orbit coupling, with no atom moved.", "The crystal has an inversion, which with time reversal keeps every level twofold, so no band's spins are split.", "Coordinates of k are in the reciprocal axes of the conventional cell.", "The remaining notes are on the crystal's structure and ground state.", "In a crystal of molecules, the gap in r²SCAN+rVV10 was typically 35 to 45% narrower than by G₀W₀ in our tests."], "values": {"r²SCAN_gap_without_the_coupling_eV": 2.07, "r²SCAN_gap_with_the_coupling_eV": 2.05, "valence_top_at": "zone-boundary point k = (0, 0, 0.5)", "conduction_bottom_at": "zone-boundary point k = (0.5, 0, 0)", "valence_spin_splitting_meV": 0, "valence_spin_splitting_coefficient_α_eV_Å": 0, "conduction_spin_splitting_meV": 0, "conduction_spin_splitting_coefficient_α_eV_Å": 0}, "structure": {"cell": {"a": 7.673, "b": 8.111, "c": 9.865, "alpha": 90.45, "beta": 71.07, "gamma": 61.31}, "sites": [["Re", "2i", 0.0245, 0.4883, 0.2559], ["Re", "2i", 0.438, 0.8174, 0.2064], ["Xe", "1a", 0, 0, 0], ["Xe", "2i", 0.3371, 0.8383, 0.6305], ["O", "2i", 0.0929, 0.3207, 0.1151], ["O", "2i", 0.175, 0.9829, 0.2612], ["O", "2i", 0.2248, 0.3787, 0.3165], ["O", "2i", 0.2523, 0.7676, 0.8222], ["O", "2i", 0.4894, 0.7082, 0.0411], ["F", "2i", 0.1207, 0.6282, 0.1379], ["F", "2i", 0.1419, 0.2722, 0.6092], ["F", "2i", 0.1729, 0.5609, 0.612], ["F", "2i", 0.2532, 0.35, 0.812], ["F", "2i", 0.4067, 0.6371, 0.3097], ["F", "2i", 0.4353, 0.9136, 0.3999], ["F", "2i", 0.4623, 0.0179, 0.8571]], "relaxed_in": "r²SCAN+rVV10", "starting_structure": "a calculated one from the Materials Project"}, "ground_state": {"method": "r²SCAN+rVV10", "program": "dft", "energy_above_hull_meV_per_atom": 136, "magnetic_order": "none"}, "notes_on_the_results": {"notes": ["Without the coupling, the valence edge at the zone-boundary point k = (0, 0, 0.5) has three levels within 687 meV. With it, the second pair of levels there lies 462 meV lower than the first, and the third 825 meV lower. The closest fit to one threefold level has a split-off energy of 400 meV. That doesn't count as a value, since levels so far apart may be unrelated, and fit by chance.", "Without the coupling, the conduction edge isn't a threefold level that lies clear of the other bands, so it gets no split-off energy."]}, "run_times": {"this_property": ["r²SCAN single point, 2 runs (31 atoms): 16 s (3×3×3 k-mesh) and 27 s (80 k-points) on 16 vCPUs (Intel Xeon).", "r²SCAN single point with band energies, 2 runs (31 atoms, 3×3×3 k-mesh): 20 s (bands at 31 k-points) and 32 s (bands at 93 k-points) on 16 vCPUs (Intel Xeon).", "r²SCAN+SOC single point with band energies (31 atoms, 3×3×3 k-mesh, with a search for the band edges over many further k-points): 61 s on 16 vCPUs (Intel Xeon).", "Together these used 42 vCPU-minutes."]}}